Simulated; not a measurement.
{"formula": "Ca2La3Si3O13", "space_group": "P6_3/m", "property": "band gap", "method": {"name": "HSE06, without phonons or spin–orbit coupling", "program": "dft", "known_error": "We have no test on such magnets, and in our tests on 44 magnetic insulators of 3d metals HSE06 missed the measured gap by 0.7 eV on average."}, "notes": ["HSE06's band edges were sought on its k-mesh, at points where the ground state's bands lie at or near their edges, and where its own levels pointed to a narrower gap. So a place that symmetry doesn't fix is usually taken from those bands, and is only rough.", "Coordinates of k are in the reciprocal axes of the conventional cell.", "The remaining notes are on the crystal's structure and ground state.", "r²SCAN can choose the wrong magnetic order, or give one to a crystal that really has none."], "caution": "The crystal's structure or ground state is in some doubt; see the notes after the results.", "values": {"band_gap_eV": 1.44, "gap_type": "direct", "valence_top_at": "near k = (0.25, 0, 0)", "conduction_bottom_at": "near k = (0.25, 0, 0)", "least_direct_gap_eV": 1.44, "sizes_of_the_largest_moments_within_atomic_spheres_μB": {"O": 0.87}}, "structure": {"cell": {"a": 9.677, "c": 7.103}, "sites": [["Ca", "4f", "1/3", "2/3", 0.0023], ["La", "6h", 0.0144, 0.2669, 0.25], ["Si", "6h", 0.4008, 0.3701, 0.25], ["O", "2a", 0, 0, 0.25], ["O", "6h", 0.1598, 0.6674, 0.25], ["O", "6h", 0.5374, 0.1321, 0.25], ["O", "12i", 0.0876, 0.336, 0.5699]], "relaxed_in": "r²SCAN", "starting_structure": "a calculated one from the Alexandria database"}, "ground_state": {"method": "r²SCAN", "program": "dft", "energy_above_hull_meV_per_atom": 57, "band_gap_eV": 0.31, "magnetic_order": "ferromagnetic", "kind_of_order_is_decided_in_this_method": false}, "notes_on_the_results": {"notes": ["Both edges belong to the minority spin.", "The conduction bands are as low at Γ, to within 0.01 eV.", "The remaining notes are on the crystal's structure and ground state.", "The magnetic order is undecided, since the lowest states are too close to rank with confidence."]}, "run_times": {"this_property": ["HSE06 single point with band energies (42 atoms, 3×3×3 k-mesh, bands at 6 k-points, spin-polarised): 84 s on 32 vCPUs (AMD EPYC)."]}}